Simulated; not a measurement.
{"film": "amorphous In–Zn oxide (In:Zn = 1:1)", "defect": "one added H", "method": "Plane-wave PAW DFT in VASP 6.6.1, with the potentials In_d, Ga_d_GW, Zn, O and H, at 450 eV, in a periodic amorphous cell of about 72 metal atoms, made self-consistent at the one k-point (¼, ¼, ¼). Each run begins with a rough one in PBEsol, which in a charged cell gives a BRMIX warning, as it starts from neutral atoms. Every run is a single point at a structure that r²SCAN relaxed in our DFT code, in a cell that a learned potential had quenched. A defect's structure is a minimum from a search about one site. It needn't be the lowest there, nor its charge the stable one. The cell has one defect for about 100 O, and a uniform background cancels any charge. Its O are matched to the perfect film's by the least movement, which also names any vacant site, and a distance from the defect is from the nearest of that site and its H. The O K edge is the absorption of X-rays by one O's 1s electron, in the dipole approximation, as the mean of three polarisations. The cell is made self-consistent, without spin, with a whole 1s electron or half of one taken from that O and from the cell, in the meta-GGA r²SCAN or LAK. With that density held, the empty levels are found at four special k-points. A line's energy is its level, plus the cost in total energy of the whole hole in the same functional, plus one constant for each method, which puts crystalline ZnO's highest peak at 537.6 eV, the median of seven published spectra, which span 1.1 eV. Lines are Gaussians, 1 eV wide at half height, and there are no vibrations or excitations of a second electron. Everything is for 528 to 548 eV. The edge is where the cross-section first reaches 0.25 Mb, the mean energy is weighted by it, and a peak is a maximum that stands out by 3% of the highest. An initial-state shift is the depth of r²SCAN's 1s level with no hole, less the mean in the perfect cell. For that, the levels of the half of the atoms that lie furthest from the defect are aligned with the perfect cell's. The O is the hydroxyl's, or at a vacancy the one within 4 Å whose level the vacancy changes most, up or down. It's compared with the O at the same site of the perfect film. A film's spectrum would be the mean over all its O. The initial-state shifts aren't corrected for the charged defect's periodic images or background. In, Ga and Zn count as bonded to O within 2.65, 2.35 and 2.5 Å, and to H within 2.45, 2.2 and 2.25, and H to O within 1.3.", "film's_making": "The film is modelled by 7 cubic, periodic and stoichiometric cells of 162 atoms, with no surface and no hydrogen of their own. A learned potential cooled each from a melt, at 10 K/ps from 1,900 to 700 K, at no pressure. 5 more of this film's cells were dropped for beginning to crystallise. r²SCAN relaxed the cells to zero pressure, though a cube keeps a shear stress of about 1 GPa, and aged them: it put a vacancy (neutral, and +2) or a proton at each O, or a hydride beside each metal atom, relaxed, undid that and relaxed again, and kept any form that was over 0.04 eV lower with no O–O or metal–metal bond. A wider search can still find lower ones. A sputtered or ALD film isn't made so, and its structure may differ.", "known_errors": "At three sites in r²SCAN with a whole hole, a 3×3×3 mesh in place of the four k-points changed the cross-section by 1% on average, and moved the edge and peaks by at most 0.1 eV, though a faint peak can come or go. No larger cell was tried, and no second code has repeated a spectrum.", "lab_check": "Six measured peaks of crystalline β-Ga₂O₃, In₂O₃ and Mg(OH)₂ were compared with our nearest ones. On the scale that we had fixed beforehand, from the highest peaks of ZnO and MgO, r²SCAN's with a whole hole were 1.0 eV off on average, or 30% of the peaks' spacing, which misses our bar of 15%. That matched different peaks of MgO, so after seeing the spectra we set the scale here on ZnO alone. On it the miss is 0.5 eV (15%) with a whole hole in either functional, which is no fresh test. Half a hole does as well on the oxides, but gives no separate first peak in the hydroxide. The heights weren't checked, and we found no measured spectrum of a film like these or of a defect.", "series": "O K edges: added H atoms in amorphous In–Zn oxide (In:Zn = 1:1)", "cell": {"name": "cell 3, site 123", "atoms_with_no_defect": "In36 Zn36 O90", "side_Å": 12.68, "film's_density_g/cm³": 6.32}, "charge": "+1", "hydrogen_is": "a hydroxyl", "atoms_within_4_Å_of_the_defect_or_described_below,_by_their_numbers_in_this_cell,_xyz_in_Å": "H 162: 0.00 0.00 0.00; O 91: -0.22 -0.35 -0.94; O 82: 0.44 0.56 1.28; Zn 57: -1.57 -1.59 -0.24; Zn 49: -0.46 1.58 -1.62; In 6: 2.35 -0.15 0.57; Zn 40: 0.63 2.50 0.98; O 121: 1.67 -2.16 0.64; O 125: -2.26 -0.92 1.47; In 13: -0.73 -0.02 2.83; Zn 56: 0.83 -2.56 -1.19; O 76: 2.38 1.90 -0.05; O 112: 1.07 1.37 -2.80; O 123: -0.28 3.25 -0.64; Zn 44: 0.79 -0.45 -3.39; O 83: -2.23 1.55 -2.37; O 160: -1.11 -3.20 -1.26; O 142: -3.36 -1.16 -0.97; O 134: 1.80 -1.97 -2.73; O 157: 3.79 -0.30 -1.01; In 18: 2.97 1.73 -2.00; O 93: -0.59 -2.01 3.40", "O": "atom 91", "is": "a hydroxyl's O", "neighbours_(and_how_many_O_each_metal_has)": "Zn at 1.97 Å (4 O), Zn at 2.06 Å (4 O), Zn at 2.46 Å (5 O); H at 1.024 Å", "from_the_defect_Å": 1.02, "in_the_perfect_film": "Zn at 1.94 Å (4 O), Zn at 2.06 Å (4 O), Zn at 2.16 Å (5 O), Zn at 2.19 Å (5 O), In at 2.36 Å (6 O)", "moved_from_there_Å": 0.44, "initial-state_shift_in_r²SCAN_eV": 0.15, "of_which_the_change_from_the_perfect_film_eV": 0.51, "absorption_in_the_perfect_film": {"cross-section_in_Mb_at_every_0.5_eV_from_528_eV": {"r²SCAN, whole hole": "0.00 0.00 0.00 0.00 0.02 0.04 0.08 0.17 0.32 0.52 0.81 1.06 1.09 0.96 0.85 0.83 0.73 0.62 0.60 0.60 0.62 0.69 0.71 0.73 0.71 0.60 0.52 0.46 0.41 0.38 0.37 0.33 0.33 0.39 0.37 0.32 0.35 0.36 0.34 0.33 0.34", "r²SCAN, half a hole": "0.00 0.00 0.01 0.02 0.04 0.07 0.13 0.22 0.33 0.50 0.75 1.00 1.11 1.07 1.02 0.98 0.85 0.78 0.72 0.71 0.78 0.82 0.85 0.90 0.88 0.82 0.71 0.58 0.51 0.48 0.43 0.41 0.47 0.46 0.40 0.40 0.40 0.39 0.38 0.39 0.39", "LAK, whole hole": "0.00 0.00 0.00 0.01 0.02 0.05 0.10 0.19 0.34 0.55 0.85 1.05 1.03 0.89 0.80 0.78 0.69 0.59 0.58 0.57 0.60 0.67 0.67 0.69 0.68 0.58 0.51 0.45 0.39 0.37 0.36 0.32 0.33 0.38 0.35 0.31 0.34 0.35 0.33 0.32 0.33"}, "peaks_in_eV_(and_Mb)": {"r²SCAN, whole hole": "533.8 (1.10), 539.7 (0.73), 544.7 (0.39), 546.4 (0.36)", "r²SCAN, half a hole": "534.0 (1.12), 539.5 (0.90), 544.2 (0.48)", "LAK, whole hole": "533.7 (1.07), 539.7 (0.70), 544.6 (0.38), 546.4 (0.35)"}, "edge_eV": {"r²SCAN, whole hole": 531.79, "r²SCAN, half a hole": 531.65, "LAK, whole hole": 531.71}, "mean_energy_eV": {"r²SCAN, whole hole": 538.39, "r²SCAN, half a hole": 538.57, "LAK, whole hole": 538.34}}, "absorption_with_the_defect": {"cross-section_in_Mb_at_every_0.5_eV_from_528_eV": {"r²SCAN, whole hole": "0.00 0.00 0.00 0.00 0.00 0.00 0.01 0.02 0.06 0.12 0.24 0.39 0.57 0.73 0.82 0.78 0.72 0.81 0.86 0.76 0.70 0.75 0.97 1.29 1.52 1.45 1.02 0.61 0.44 0.41 0.37 0.32 0.32 0.34 0.36 0.36 0.36 0.34 0.33 0.31 0.30", "r²SCAN, half a hole": "0.00 0.00 0.00 0.00 0.00 0.01 0.02 0.05 0.09 0.16 0.25 0.35 0.47 0.62 0.74 0.75 0.80 0.91 0.84 0.73 0.69 0.73 0.82 0.90 0.96 1.14 1.44 1.47 1.20 0.88 0.61 0.49 0.47 0.48 0.49 0.48 0.47 0.44 0.40 0.36 0.37", "LAK, whole hole": "0.00 0.00 0.00 0.00 0.00 0.00 0.01 0.02 0.05 0.12 0.23 0.38 0.55 0.71 0.81 0.78 0.70 0.76 0.83 0.76 0.69 0.73 0.94 1.27 1.50 1.41 1.02 0.63 0.43 0.40 0.37 0.32 0.31 0.33 0.35 0.36 0.36 0.34 0.33 0.31 0.29"}, "peaks_in_eV_(and_Mb)": {"r²SCAN, whole hole": "535.1 (0.82), 536.9 (0.86), 540.1 (1.54), 545.4 (0.36)", "r²SCAN, half a hole": "536.5 (0.91), 541.3 (1.51)", "LAK, whole hole": "535.1 (0.81), 537.0 (0.83), 540.1 (1.51), 545.6 (0.36)"}, "edge_eV": {"r²SCAN, whole hole": 533.05, "r²SCAN, half a hole": 533.01, "LAK, whole hole": 533.06}, "mean_energy_eV": {"r²SCAN, whole hole": 539.42, "r²SCAN, half a hole": 539.99, "LAK, whole hole": 539.44}}, "change_from_the_perfect_film_eV": {"edge": {"r²SCAN, whole hole": 1.26, "r²SCAN, half a hole": 1.37, "LAK, whole hole": 1.35}, "mean energy": {"r²SCAN, whole hole": 1.03, "r²SCAN, half a hole": 1.42, "LAK, whole hole": 1.09}}, "run_times": ["r²SCAN ground state, with core levels and field gradients, in VASP, 2 runs (162 to 163 atoms): 586 to 647 s each on 16 vCPUs (AMD EPYC).", "r²SCAN single point with a core hole, and its absorption at that density, in VASP, 2 runs (162 to 163 atoms): 1,826 to 2,522 s each on 16 vCPUs (AMD EPYC, Intel Xeon).", "r²SCAN single point with half a core hole, and its absorption at that density, in VASP, 2 runs (162 to 163 atoms): 1,205 to 2,103 s each on 16 vCPUs (AMD EPYC).", "LAK single point with a core hole, and its absorption at that density, in VASP, 2 runs (162 to 163 atoms): 1,564 to 1,855 s each on 16 vCPUs (AMD EPYC, Intel Xeon).", "LAK ground state, with core levels and field gradients, in VASP, 2 runs (162 to 163 atoms): 721 to 1,006 s each on 16 vCPUs (Intel Xeon)."]}